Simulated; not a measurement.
{"formula": "MoO(PO4)", "space_group": "Fdd2", "property": "altermagnetism and spin splitting", "method": {"name": "r²SCAN+U (U = 2.7 eV on Mo)", "program": "dft", "known_error": "Its classing of a given order agreed with a second analysis for all 137 antiferromagnets in our tests, and r²SCAN overstated the largest splitting by 40% in the one metal that we set against photoemission (Yang et al., arXiv:2405.12575)."}, "notes": ["These values belong to the calculated collinear order, which may well not be the real one, and another order would have others.", "The remaining notes are on the crystal's structure and ground state.", "The gap in r²SCAN+U may be too narrow, but a U on Mo or W can also open a gap in a crystal that is really a metal.", "r²SCAN+U can choose the wrong magnetic order, or give one to a crystal that really has none.", "A U can give moments to a compound with one d electron that really has none, as it does the metal SrVO₃, and VO₂, whose ions really pair."], "caution": "Some of these results are doubtful; see the notes after them.", "structure": {"cell": {"a": 12.292, "b": 16.302, "c": 7.064}, "sites": [["Mo", "16b", 0.108, 0.1167, 0], ["P", "16b", 0.0006, 0.285, 0.8902], ["O", "16b", 0.0034, 0.4211, 0.3841], ["O", "16b", 0.0183, 0.1589, 0.2199], ["O", "16b", 0.0225, 0.3378, 0.0655], ["O", "16b", 0.0991, 0.2267, 0.8687], ["O", "16b", 0.1023, 0.2698, 0.4103]], "relaxed_in": "r²SCAN+U (U = 2.7 eV on Mo)", "starting_structure": "a calculated one from the Alexandria database"}, "values": {"is_altermagnet": true, "largest_spin_moment_within_a_sphere_μB": 0.44, "wave_type": "d", "mean_splitting_in_the_top_1_eV_of_filled_states_eV": 0.015, "mean_splitting_in_the_bottom_1_eV_of_empty_states_eV": 0.02, "largest_splitting_in_those_filled_states_eV": 0.093, "is_clearly_below_other_sorts_of_order": false, "best_other_order_less_best_altermagnet_meV_per_magnetic_atom": 0.1}, "ground_state": {"method": "r²SCAN+U", "program": "dft", "energy_above_hull_meV_per_atom": 80, "magnetic_order": "antiferromagnetic"}, "notes_on_the_results": {"notes": ["In the calculated order, spins are opposed in all of the Mo–Mo pairs at 3.55 Å and in all at 4.46 Å. The real crystal's pattern can be another.", "It is an altermagnet, of d-wave type. No translation or inversion takes one spin's atoms to the other's, but a glide reflection does. So the two spins' bands are split, with a sign that changes across two surfaces through Γ. Of the orders that were searched, the best that isn't an altermagnet lies within 0.5 meV per Mo of it, which is too close to rank. That compares the best order of each sort on the structure and k-points of the search's rougher runs, and so leaves out what each gains by relaxing. An order that alternates from cell to cell is no altermagnet. For each of the 4 distinct ways to double the cell, the one that is most like this order was also run, with no atom moved from this order's own relaxed structure. The lowest of those, which alternates across the (100) planes, lies within 0.5 meV per Mo of it, which is too close to rank. The energy that is given for the best other order counts the lowest of the doubled cells too.", "The splittings leave out spin–orbit coupling, and are between each band and the same band of the other spin at its k-point. A mean splitting is over a mesh of 251 k-points that is skewed to keep off the planes where symmetry allows no splitting. The largest splitting found in the top 1 eV of the filled states is 0.093 eV, between −0.30 and −0.20 eV from the valence top, at a point near k = (0.38, 0.4, 0.04). Bands are paired in order of energy, which understates a splitting where they cross. Here k is in the reciprocal axes of the conventional cell.", "The remaining notes are on the crystal's structure and ground state.", "The crystal lies 80 meV per atom above another structure of this formula, one from the Materials Project in space group P4/n.", "In rougher runs, whose k-points may differ, another magnetic order lies only 1.8 meV per Mo above the one that is given, and has a gap in r²SCAN+U that is about 0.4 eV narrower."]}, "run_times": {"this_property": ["r²SCAN+U single point with band energies (28 atoms, 108 k-points, bands at 125 k-points, spin-polarised): 56 s on 16 vCPUs (AMD EPYC).", "r²SCAN+U single point, 5 runs (spin-polarised): from 14 s (28 atoms, 4×4×4 k-mesh) to 35 s (56 atoms, 32 k-points) on 16 vCPUs (AMD EPYC), summing to 2.3 min.", "Together these used 52 vCPU-minutes."]}}